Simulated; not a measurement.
{"formula": "Ba2SrO3", "space_group": "Immm", "property": "spin–orbit splittings at the band edges", "method": {"name": "r²SCAN with spin–orbit coupling", "program": "dft", "known_error": "In our tests on 11 semiconductors with no atom heavier than tellurium, r²SCAN's split-off energies were typically 5% under the measured ones (in Carrier and Wei, arXiv:cond-mat/0403409), while its gaps are usually too narrow, and its spin splittings have had only one test against measurement (Sakano et al., arXiv:1205.3005)."}, "notes": ["The bands, and so the gap, were made self-consistent with spin–orbit coupling, with no atom moved.", "The crystal has an inversion, which with time reversal keeps every level twofold, so no band's spins are split.", "Coordinates of k are in the reciprocal axes of the conventional cell.", "The remaining notes are on the crystal's structure and ground state.", "The gap in r²SCAN is typically 20 to 30% too narrow, by our tests."], "values": {"r²SCAN_gap_without_the_coupling_eV": 2.58, "r²SCAN_gap_with_the_coupling_eV": 2.56, "valence_top_at": "zone-boundary point k = (0, 0, 1)", "conduction_bottom_at": "zone-boundary point k = (0, 0, 1)", "valence_spin_splitting_meV": 0, "valence_spin_splitting_coefficient_α_eV_Å": 0, "conduction_spin_splitting_meV": 0, "conduction_spin_splitting_coefficient_α_eV_Å": 0}, "structure": {"cell": {"a": 3.812, "b": 5.418, "c": 11.556}, "sites": [["Ba", "4i", 0, 0, 0.3346], ["Sr", "2a", 0, 0, 0], ["O", "2d", 0.5, 0, 0.5], ["O", "4j", 0.5, 0, 0.154]], "relaxed_in": "r²SCAN", "starting_structure": "a calculated one from the Alexandria database"}, "ground_state": {"method": "r²SCAN", "program": "dft", "energy_above_hull_meV_per_atom": 21, "magnetic_order": "none"}, "notes_on_the_results": {"notes": ["Without the coupling, the valence edge at the zone-boundary point k = (0, 0, 1) has three levels within 319 meV. With it, the second pair of levels there lies 248 meV lower than the first, and the third 406 meV lower. The closest fit to one threefold level has a split-off energy of 193 meV. That doesn't count as a value, since levels so far apart may be unrelated, and fit by chance.", "Without the coupling, the conduction edge isn't a threefold level that lies clear of the other bands, so it gets no split-off energy."]}, "run_times": {"this_property": ["r²SCAN+SOC single point with band energies (6 atoms, 72 k-points, with a search for the band edges): 26 s on 16 vCPUs (AMD EPYC)."]}}